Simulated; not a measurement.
{"formula": "Ba5Au2O2", "space_group": "C2/m", "property": "optical response and colour of a metal", "method": {"name": "r²SCAN+rVV10", "program": "dft", "known_error": "In our tests on 21 metals, its reflectance near 633 nm missed the measured one by 4 percentage points in the median, but by 19 to 28 in copper, TiN and AuAl₂, and in an earlier test by 38 in VN."}, "notes": ["The spectrum is that of independent particles, without local fields or spin–orbit coupling. The free electrons' damping isn't calculated, but taken as 0.1 eV. The transitions between bands are smeared by 0.1 eV, and their lifetimes, which would smooth peaks and dips, are left out.", "A reflectance is a flat surface's at normal incidence, and the colour is that of its mirror reflection in daylight. They and ε are means over polarisations. The film is free-standing and has that mean ε, and the sunlight is AM1.5G. The sphere is far smaller than the wavelength, and a value for a range is a mean over photon energy. The dip is the lowest clear local minimum from 390 to 750 nm, and its place is only rough.", "r²SCAN+rVV10 puts the filled d bands of Au too high, so any transitions from them begin too low, in a true metal by some tenths of an eV.", "The lowest plasmon is taken as the first energy at which ε₁ rises through zero with an ε₂ under 2, or under 5 if that zero is sharp."], "values": {"unscreened_plasma_energy_of_free_electrons_eV": 1.92, "least_unscreened_plasma_energy_over_polarisations_eV": 1.83, "polarisation_of_plasmon_and_onset": "in the direction in which the crystal conducts best", "lowest_plasmon_eV": null, "interband_onset_eV": null, "reflectance_percent": {"450 nm": 7, "550 nm": 36, "633 nm": 48, "650 nm": 48}, "permittivity_at_633_nm": {"ε1": -2.7, "ε2": 5.2}, "dip_in_reflectance": {"wavelength_nm": 450, "reflectance_percent": 7}, "interband_ε2": {"0.5 eV": 37, "0.75 eV": 26, "1 eV": 16, "1.25 eV": 13, "1.5 eV": 9.9, "2 eV": 4.9, "3 eV": 2.1, "5 eV": 4.5}, "plasmonic_quality_−ε1/ε2_at_633_nm": 0.51, "colour_CIELAB": {"L*": 66, "a*": 6, "b*": 47, "C*": 47}, "sunlight_absorbed_by_an_opaque_piece_percent": 55, "daylight_through_a_10_nm_film_percent": 72, "width_of_hyperbolic_range_eV": 0.0, "absorption_of_a_small_sphere_in_water_um2_per_um3": {"400 to 700 nm": 31, "700 to 1350 nm": 13}, "mean_interband_ε2_from_800_to_2500_nm": 19}, "structure": {"cell": {"a": 13.892, "b": 5.538, "c": 7.745, "beta": 111.21}, "sites": [["Ba", "2a", 0, 0, 0], ["Ba", "4i", 0.1503, 0, 0.5519], ["Ba", "4i", 0.3406, 0, 0.1114], ["Au", "4i", 0.3995, 0, 0.7115], ["O", "4i", 0.1554, 0, 0.8753]], "relaxed_in": "r²SCAN+rVV10", "starting_structure": "a calculated one from the Alexandria database"}, "ground_state": {"method": "r²SCAN+rVV10", "program": "dft", "energy_above_hull_meV_per_atom": 83, "magnetic_order": "none"}, "notes_on_the_results": {"notes": ["The free electrons' plasma energy is 1.92 eV (2.0 at 14° from a, 1.9 along b and 1.8 at 35° from c). The plasmon is given for light polarised in the direction in which the crystal conducts best. That polarisation's ε₁ first rises through zero at 1.16 eV, but with an ε₂ of 13 that is too damped to count as a plasmon. That polarisation has no plasmon up to 18 eV.", "Up to 8 eV, the mean ε₂ of the transitions between bands has a local peak of 5.3 at 4.0 eV. For light polarised in the direction in which the crystal conducts best, the ε₂ of the transitions between bands is already over 1 at 0.3 eV, the lowest energy that is looked at, so no onset is given.", "At 633 nm, depending on the polarisation, the reflectance runs from 44 to 50%, a contrast of 6 points.", "Between 0.5 and 5 eV, a small sphere of it in water absorbs with its most prominent peak at 2.20 eV, where its cross-section for each volume is 54 μm² per μm³ and ε is −2.5 + 2.9i for the polarisation that absorbs most. The sphere's plasmon needs ε₁ near −3.5 and a small ε₂.", "From 2.28 eV to 2.57 eV, ε₁ is negative for one polarisation and positive for another, and that is the widest of several such stretches. But to count as hyperbolic it has to be larger in size than ε₂ in both, and no such range is 0.05 eV wide. Within that stretch it comes nearest at 2.41 eV, where ε is −0.95 + 2.4i nearly perpendicular to the bc plane and 0.84 + 2.2i along b."]}, "run_times": {"this_property": ["r²SCAN+rVV10 single point with independent-particle optics (9 atoms, 240 k-points, 60-point k-mesh for the optics, 151 bands, k·p interpolation between the k-points): 38 s on 16 vCPUs (AMD EPYC)."]}}